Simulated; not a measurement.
{"formula": "LaMgCuSi2", "space_group": "I-4m2", "property": "plasma frequency and Fermi velocity", "method": {"name": "r²SCAN", "program": "The DFT code and BoltzTraP2 26.3.1", "known_error": "In our tests on 28 metals, its plasma frequencies missed the measured ones by 13% in the median and were mostly too high, most of all in the magnets Fe and FeSn, at 1.7 and 2.6 times the measured."}, "notes": ["BoltzTraP2 interpolated the bands from 3434 irreducible k-points. The sums over the Fermi surface are at 300 K, without spin–orbit coupling. The plasma frequency is Drude's, unscreened. All electrons are taken to have one mean free path λ, which isn't calculated. Correlations that make electrons heavier are left out."], "structure": {"cell": {"a": 4.249, "c": 10.572}, "sites": [["La", "2a", 0, 0, 0], ["Mg", "2c", 0, 0.5, 0.25], ["Cu", "2d", 0, 0.5, 0.75], ["Si", "4e", 0, 0, 0.3872]], "relaxed_in": "r²SCAN", "starting_structure": "a calculated one from the Open Quantum Materials Database"}, "values": {"plasma_frequency_eV": 3.06, "rms_fermi_velocity_1e5_m_per_s": 4.93, "resistivity_times_mean_free_path_1e-16_ohm_m2": 28.4, "lowest_plasma_frequency_eV": 2.97, "highest_plasma_frequency_eV": 3.11, "resistivity_times_mean_free_path_along_best_axis_1e-16_ohm_m2": 26.2, "resistivity_times_mean_free_path_along_worst_axis_1e-16_ohm_m2": 29.6}, "ground_state": {"method": "r²SCAN", "program": "dft", "energy_above_hull_meV_per_atom": 65, "magnetic_order": "none"}, "notes_on_the_results": {"notes": ["The plasma frequency is 3.11 eV in the ab plane and 2.97 along c, with a root mean square of 3.06. On their own k-mesh, these sums have 0.28 states per eV and atom at the Fermi level.", "The resistivity times λ is 29.6 × 10⁻¹⁶ Ω m² in the ab plane and 26.2 along c, with a harmonic mean of 28.4."]}, "run_times": {"this_property": ["r²SCAN single point with band energies, 6 runs (5 atoms, 512 k-points): from 12 s (bands at 89 k-points) to 21 s (bands at 320 k-points) on 4 vCPUs (AMD EPYC), summing to 1.7 min.", "r²SCAN single point with band energies, 4 runs (5 atoms, 512 k-points): from 11 s (bands at 525 k-points) to 20 s (bands at 1,717 k-points) on 16 vCPUs (AMD EPYC), summing to 64 s.", "BoltzTraP2, band interpolation and Boltzmann transport, 4 runs (5 atoms): from 4 s (2 bands, 89 irreducible k-points) to 16 s (3 bands, 1,237 irreducible k-points) on 4 vCPUs (AMD EPYC), summing to 32 s.", "BoltzTraP2, band interpolation and Boltzmann transport (5 atoms, 3 bands, 3,434 irreducible k-points): 62 s on 32 vCPUs (AMD EPYC).", "Together these used 59 vCPU-minutes."]}}